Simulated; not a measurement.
{"title": "On GaF₃(01-12) with one added GaF₃ unit, one Ga atom takes 1 HCOO in exchange for the surface's halide", "sort": "ligand exchange", "process": "A model of a step in thermal atomic layer etching. Materials and reagents are varied systematically, so this pair needn't be a known or workable etch.", "surface": "GaF₃(01-12) with one added GaF₃ unit. The reacting atom is the added Ga. It starts with 6 F as neighbours, of which 1 F is terminal.", "notation": "Each energy is that of its equation's right side less the left, so it's negative where energy is released. What isn't in square brackets is a gas.", "series": [{"series": "On fluorides and fluorinated surfaces, a metal atom takes 1 HCOO in exchange for the surface's halide", "what_changes": "the surface", "here": "GaF₃(01-12) with one added GaF₃ unit"}, {"series": "On surfaces of GaF₃, a metal atom takes 1 HCOO in exchange for the surface's halide", "what_changes": "the face or the site", "here": "GaF₃(01-12) with one added GaF₃ unit"}, {"series": "On GaF₃(01-12) with one added GaF₃ unit, one Ga atom takes 1 of an anionic ligand in exchange for the surface's halide", "what_changes": "the ligand", "here": "HCOO"}, {"series": "On GaF₃(01-12) with one added GaF₃ unit, one Ga atom takes one HCOO after another", "what_changes": "their number", "here": 1}], "method": {"slab": "The slab was cut from the crystal, at r²SCAN+rVV10's lattice, as a stoichiometric and nonpolar one whose ending the learned potential PET-MAD chose. Both its sides were relaxed in r²SCAN+rVV10 before its lowest atoms were held. One formula unit was then put on top, in the lowest place that the potential found, as a model of a rough surface. For this record DFT relaxed all but the 56 held atoms of the slab's 196 (Ga₄₉F₁₄₇), in a periodic cell of 14.21 by 14.21 Å at 86° (2.01 nm²) that is 32.5 Å high.", "dft": "Plane-wave PAW DFT in our DFT code, with a cutoff of 570 eV (around which the plane waves fade out), the Γ point alone, Gaussian smearing of 0.02 eV and a dipole correction. Each gas is one molecule in a box, at the same cutoff. Structures were converged on r²SCAN+rVV10's own forces, to 0.03 eV/Å unless a doubt says otherwise, by our optimiser, in which a learned potential only chooses the next point. Each energy is then a single point with a search for lower electronic states, magnetic ones included. The values in HSE06-D3(BJ), rev-vdW-DF2, RPBE and ωB97M-V are such single points on r²SCAN+rVV10's structures, and not those methods' own minima or saddles. RPBE has no dispersion term, so can put a state that dispersion binds, as it does a large adsorbed molecule, far too high.", "search": "Each changed surface was searched with the potential PET-MAD-S 1.6, learned from r²SCAN without spin, with D3(BJ) added, in 192 to 480 relaxations from random starts, short hot dynamics, ligands placed anew and hops of anions. Only forms in which every ligand is whole and bonded to the reacting atom, and no other metal atom has moved by over 1.6 Å, were counted. Those counts include a deeper search, from new starts and with more moves of anions, for the surface without its Ga atom and 3 F. The vacancy was also searched without the limit on moves, which gained 0.1 eV at most. Molecules' shapes and spins were searched with the learned potential OrbMol-v2. DFT relaxed the lowest one or few of each, and its own lowest is given. A lower form may exist.", "crystal": "The bulk crystal is GaF₃ in the space group R-3c, relaxed in r²SCAN+rVV10, with a 5×5×5 mesh of k-points."}, "known_errors": ["This sort missed our check against the temperatures at which chlorosilanes and TiCl₄ begin to etch fluoride powders, which tests only an order. Over 17 cases, the energy of an atom's whole removal from one flat face in r²SCAN+rVV10 put 28 of 38 like pairs (74%) in the measured order, where the mark was 75% and chance gives 50%. Those cases rest on seven slabs, and no other ligand or sort of surface was tested.", "A search with twice the effort and another seed led DFT to a form of one of the changed surfaces over 0.1 eV lower in 11 of 46 repeated cases (by up to 1.33 eV). Those repeats were made without any deeper search. On halides, slabs with 1.5 to 2.1 times the atoms changed 12 cases' energies by 0.076 eV on average (2.1% of their mean size), and by at most 0.22. VASP, on the same structures and where it found the same total moments, changed 26 cases' energies by 0.035 eV on average (1.3% of their mean size), and by at most 0.18. A finer k-mesh changed 24 cases' energies by 0.007 eV on average (0.2% of their mean size), and by at most 0.08.", "With two or more ligands on the atom, one search alone can miss a far lower form. ", "Molecules and crystals passed our check of the changes between like cases, against measured or tabulated enthalpies, which include the vibrations that these energies lack. r²SCAN+rVV10's mean errors, with their shares of the enthalpies' mean size, were 0.17 eV (5%) for 19 sublimations of halides, 0.10 eV (9%) for 13 gaseous dimers and adducts, 0.31 eV (33%) for 9 gas reactions that each exchange two to four F for Cl (half of it from InF₃ alone) and 0.33 eV (35%) for 4 reactions that form gaseous acetylacetonates. In the first two groups its values mostly lie above the enthalpies. On r²SCAN+rVV10's structures the four shares were 4, 8, 50 and 52% in HSE06-D3(BJ); 11, 10, 39 and 46% in rev-vdW-DF2; 43, 42, 41 and 53% in RPBE; 4, 5, 35 and 24% in ωB97M-V.", "Energies are electronic ones, extrapolated to no smearing, with no zero-point, thermal or entropy terms and no spin–orbit coupling. They hold for this slab and coverage, and the slab's size wasn't varied for this case.", "These are differences between minima. No barrier was calculated, nor any decomposition of the ligands, and each gas is the one written molecule, though some would condense or form larger ones."], "values": [{"quantity": "energy to take up the last ligand from its acid", "definition": "[the starting surface] + HCOOH → [the surface with 1 HCOO on its Ga atom and 1 F fewer] + HF", "eV": {"r²SCAN+rVV10": -0.62, "HSE06-D3(BJ)": -0.65, "rev-vdW-DF2": -0.59, "RPBE": -0.26, "ωB97M-V": -0.68}, "agreement": "The 4 methods with dispersion agree on the sign, and span 0.09 eV, or 15% of r²SCAN+rVV10's value. RPBE, without dispersion, has the same sign as r²SCAN+rVV10."}, {"quantity": "energy for the atom to leave with its ligands", "definition": "[the surface with 1 HCOO on its Ga atom and 1 F fewer] → [the surface without its Ga atom and 3 F] + GaF₂(HCOO)", "eV": {"r²SCAN+rVV10": 3.15, "HSE06-D3(BJ)": 2.71, "rev-vdW-DF2": 2.36, "RPBE": 0.95, "ωB97M-V": 3.04}, "agreement": "The 4 methods with dispersion agree on the sign, and span 0.79 eV, or 25% of r²SCAN+rVV10's value. RPBE, without dispersion, has the same sign as r²SCAN+rVV10."}, {"quantity": "energy for the atom to leave as its plain halide", "definition": "[the starting surface] → [the surface without its Ga atom and 3 F] + GaF₃", "eV": {"r²SCAN+rVV10": 3.0, "HSE06-D3(BJ)": 2.49, "rev-vdW-DF2": 2.16, "RPBE": 0.95, "ωB97M-V": 2.8}, "agreement": "The 4 methods with dispersion agree on the sign, and span 0.84 eV, or 28% of r²SCAN+rVV10's value. RPBE, without dispersion, has the same sign as r²SCAN+rVV10."}, {"quantity": "energy of the whole removal from this site", "definition": "[the starting surface] + HCOOH → [the surface without its Ga atom and 3 F] + GaF₂(HCOO) + HF", "eV": {"r²SCAN+rVV10": 2.53, "HSE06-D3(BJ)": 2.05, "rev-vdW-DF2": 1.77, "RPBE": 0.69, "ωB97M-V": 2.36}, "agreement": "The 4 methods with dispersion agree on the sign, and span 0.76 eV, or 30% of r²SCAN+rVV10's value. RPBE, without dispersion, has the same sign as r²SCAN+rVV10."}, {"quantity": "energy of the whole removal from the bulk crystal", "definition": "[one Ga atom's share of the bulk crystal] + HCOOH → GaF₂(HCOO) + HF", "eV": {"r²SCAN+rVV10": 2.46, "HSE06-D3(BJ)": 2.1, "rev-vdW-DF2": 1.83, "RPBE": 0.88, "ωB97M-V": 2.31}, "agreement": "The 4 methods with dispersion agree on the sign, and span 0.63 eV, or 26% of r²SCAN+rVV10's value. RPBE, without dispersion, has the same sign as r²SCAN+rVV10."}], "notes": ["In the search for the surface with 1 HCOO on its Ga atom and 1 F fewer, the learned potential met a form 0.99 eV below its own lowest, in which a ligand broke up or bonded to another atom than a metal's, and which DFT didn't calculate. That form was passed over, so the state may be metastable."], "states": {"about": "All of these are r²SCAN+rVV10's, unless a key names another method. An atom's number is its place in the cell, and a bonded neighbour is any atom within about 1.3 times the sum of the covalent radii. A slab's gap and edges are those of the whole thin slab at its k-points, surface states and underside included, so they aren't the material's own. Where a molecule has no bound empty level, its LUMO is a state of its box. The dipole is the whole cell's, and is positive where its positive end is on top. Numbers differ from state to state. Positions are those of the reacting atom, its ligands and their bonded neighbours, or of the atoms around a vacancy, with the vacuum along +z.", "each": [{"state": "the starting surface", "formula": "Ga₄₉F₁₄₇", "bonded_neighbours_Å": {"Ga193": "F195 1.72, F194 1.91, F196 1.93, F177 1.97, F184 1.98, F172 2.29"}, "bonds_that_tie_it_to_the_surface_Å": {"Ga193": [1.91, 1.93, 1.97, 1.98, 2.29]}, "bader_charges_e": {"Ga193": 2.18}, "gap_eV": {"r²SCAN+rVV10": 4.47, "HSE06-D3(BJ)": 6.02}, "band_edges_from_the_vacuum_eV": {"r²SCAN+rVV10": {"highest_filled": -10.18, "lowest_empty": -5.71}, "HSE06-D3(BJ)": {"highest_filled": -11.37, "lowest_empty": -5.35}}, "dipole_e_Å": 0.08, "positions_Å": "F172 0.56 9.53 14.96; F177 -1.67 8.30 16.71; F184 1.10 10.98 16.79; Ga193 -0.15 9.48 17.13; F194 -1.40 10.79 16.54; F195 -0.20 9.50 18.85; F196 1.08 8.05 16.71"}, {"state": "the surface with 1 HCOO on its Ga atom and 1 F fewer", "formula": "Ga₄₉CHO₂F₁₄₆", "other_starts_relaxed_by_dft_lie_higher_by_eV": [0.13, 0.26, 0.28], "bonded_neighbours_Å": {"Ga193": "F195 1.72, F194 1.87, F177 2.00, F184 2.01, O198 1.87"}, "bonds_that_tie_it_to_the_surface_Å": {"Ga193": [1.87, 2.0, 2.01]}, "ligands'_bonds_to_metal_atoms_Å": ["HCOO: O196–Ga44 1.88, O198–Ga193 1.87"], "rise_from_its_starting_place_Å": 0.37, "bader_charges_e": {"Ga193": 2.17, "O196": -1.25, "O198": -1.26, "sum over the ligands": -0.61}, "gap_eV": {"r²SCAN+rVV10": 4.28, "HSE06-D3(BJ)": 5.72}, "band_edges_from_the_vacuum_eV": {"r²SCAN+rVV10": {"highest_filled": -9.65, "lowest_empty": -5.38}, "HSE06-D3(BJ)": {"highest_filled": -10.73, "lowest_empty": -5.01}}, "dipole_e_Å": 0.46, "positions_Å": "Ga44 1.33 7.61 14.78; F177 -1.74 8.46 16.80; F184 0.89 11.17 16.86; Ga193 -0.47 9.83 17.50; F194 -1.61 10.98 16.57; F195 -1.00 10.28 19.08; O196 1.91 7.24 16.53; C197 1.68 7.71 17.66; O198 0.85 8.60 17.98; H199 2.27 7.30 18.49"}, {"state": "HCOOH", "formula": "CH₂O₂", "bonded_neighbours_Å": {"H1": "O2 0.97"}, "bader_charges_e": {"H1": 0.59, "O4": -1.21}}, {"state": "HF", "formula": "HF", "bonded_neighbours_Å": {"H1": "F2 0.92"}, "bader_charges_e": {"H1": 0.72, "F2": -0.72}}, {"state": "the surface without its Ga atom and 3 F", "formula": "Ga₄₈F₁₄₄", "other_starts_relaxed_by_dft_lie_higher_by_eV": [0.28, 0.46], "bonded_neighbours_Å": {"F172": "Ga44 1.84, Ga48 1.94", "F184": "Ga48 1.74", "F177": "Ga15 1.74", "Ga44": "F173 1.83, F96 1.84, F172 1.84, F171 1.85, F175 1.85", "Ga29": "F78 1.83, F135 1.84, F116 1.84, F77 1.85, F97 1.85"}, "gap_eV": {"r²SCAN+rVV10": 4.49, "HSE06-D3(BJ)": 6.03}, "dipole_e_Å": 0.01, "positions_Å": "Ga29 -2.14 11.32 14.68; Ga44 1.17 7.77 14.68; F172 1.01 9.45 15.44; F177 -2.69 8.33 16.70; F184 1.10 11.87 16.70"}, {"state": "GaF₂(HCOO)", "formula": "GaCHO₂F₂", "bonded_neighbours_Å": {"Ga1": "F3 1.72, F2 1.72, O4 1.98, O6 1.98, C5 2.29"}, "bader_charges_e": {"Ga1": 2.03, "F2": -0.71, "F3": -0.71, "O4": -1.21, "O6": -1.21}, "homo_lumo_gap_eV": {"r²SCAN+rVV10": 6.51, "HSE06-D3(BJ)": 7.94}, "positions_Å": "Ga1 8.55 9.16 7.95; F2 8.67 9.92 9.49; F3 9.06 9.98 6.51; O4 8.94 7.22 7.96; C5 7.70 7.04 7.80; O6 6.93 8.04 7.72; H7 7.30 6.02 7.73"}, {"state": "GaF₃", "formula": "GaF₃", "bonded_neighbours_Å": {"Ga1": "F4 1.72, F2 1.72, F3 1.72"}, "bader_charges_e": {"Ga1": 2.07, "F4": -0.69}}]}, "run_times": ["r²SCAN+rVV10 relaxation in our DFT code, with the learned potential PET-MAD choosing the steps, 11 runs (192 to 199 atoms): 109 to 380 s each on 16 vCPUs (AMD EPYC, Intel Xeon).", "r²SCAN+rVV10 single point in our DFT code, with a search for lower electronic states, 11 runs (192 to 199 atoms): 132 to 996 s each on 16 vCPUs (AMD EPYC, AMD EPYC 9755, Intel Xeon).", "search for low forms with the learned potential PET-MAD and D3(BJ), 6 runs (192 to 199 atoms): 2,551 to 5,739 s each on 16 vCPUs (AMD EPYC, Intel Xeon).", "rev-vdW-DF2 single point in our DFT code, with a search for lower electronic states, 4 runs (192 to 199 atoms): 103 to 197 s each on 16 vCPUs (AMD EPYC, Intel Xeon, Intel Xeon 6975P-C).", "RPBE single point in our DFT code, with a search for lower electronic states, 4 runs (192 to 199 atoms): 83 to 146 s each on 16 vCPUs (AMD EPYC, Intel Xeon).", "HSE06-D3(BJ) single point in our DFT code, with a search for lower electronic states, 3 runs (192 to 196 atoms): 747 to 936 s each on 16 vCPUs (Intel Xeon).", "a run of our DFT code that needed more memory, 3 runs (192 to 196 atoms): 757 to 2,303 s each on 16 vCPUs (AMD EPYC, Intel Xeon).", "ωB97M-V single point in our DFT code, with a search for lower electronic states, 3 runs (192 to 196 atoms): 1,040 to 5,273 s each on 32 vCPUs (AMD EPYC, Intel Xeon).", "HSE06-D3(BJ) single point in our DFT code, with a search for lower electronic states (199 atoms): 30 s on one H100.", "ωB97M-V single point in our DFT code, with a search for lower electronic states (199 atoms): 72 s on one H100.", "search for a molecule's low forms with the learned potential OrbMol-v2, 4 runs (2 to 7 atoms): 11 to 17 s each on 8 vCPUs (AMD EPYC).", "r²SCAN+rVV10 relaxation of a molecule in our DFT code, with the learned potential OrbMol-v2 choosing the steps, 4 runs (2 to 7 atoms): 12 to 23 s each on 16 vCPUs (AMD EPYC).", "r²SCAN+rVV10 single point of a molecule in our DFT code, with a search for lower electronic states, 4 runs (2 to 7 atoms): 29 to 61 s each on 8 vCPUs (AMD EPYC).", "rev-vdW-DF2 single point of a molecule in our DFT code, with a search for lower electronic states, 4 runs (2 to 7 atoms): 18 to 29 s each on 8 vCPUs (AMD EPYC).", "RPBE single point of a molecule in our DFT code, with a search for lower electronic states, 4 runs (2 to 7 atoms): 9 to 14 s each on 8 vCPUs (AMD EPYC).", "HSE06-D3(BJ) single point of a molecule in our DFT code, with a search for lower electronic states, 3 runs (2 to 5 atoms): 19 to 28 s each on 8 vCPUs (AMD EPYC).", "ωB97M-V single point of a molecule in our DFT code, with a search for lower electronic states, 3 runs (2 to 5 atoms): 61 to 72 s each on 8 vCPUs (AMD EPYC).", "HSE06-D3(BJ) single point of a molecule in our DFT code, with a search for lower electronic states (7 atoms): 9 s on one H200.", "ωB97M-V single point of a molecule in our DFT code, with a search for lower electronic states (7 atoms): 16 s on one H200.", "r²SCAN+rVV10 single point of the bulk crystal in our DFT code, with a search for lower electronic states (8 atoms): 5 s on 16 vCPUs (AMD EPYC).", "rev-vdW-DF2 single point of the bulk crystal in our DFT code, with a search for lower electronic states (8 atoms): 5 s on 16 vCPUs (AMD EPYC).", "RPBE single point of the bulk crystal in our DFT code, with a search for lower electronic states (8 atoms): 4 s on 16 vCPUs (AMD EPYC).", "HSE06-D3(BJ) single point of the bulk crystal in our DFT code, with a search for lower electronic states (8 atoms): 56 s on 16 vCPUs (AMD EPYC).", "ωB97M-V single point of the bulk crystal in our DFT code, with a search for lower electronic states (8 atoms): 18 s on one H200."]}